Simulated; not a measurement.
{"formula": "Gd2CCl2", "space_group": "P-3m1", "property": "altermagnetism and spin splitting", "method": {"name": "r²SCAN+rVV10", "program": "dft", "known_error": "Its classing of a given order agreed with a second analysis for all 137 antiferromagnets in our tests, so it is as sure as the calculated order and structure."}, "notes": ["These values belong to the calculated collinear order, which may well not be the real one, and another order would have others.", "The remaining notes are on the crystal's structure and ground state.", "r²SCAN+rVV10 can choose the wrong magnetic order, or give one to a crystal that really has none."], "caution": "The crystal's structure or ground state is in some doubt; see the notes after the results.", "structure": {"cell": {"a": 3.751, "c": 9.214}, "sites": [["Gd", "2d", "1/3", "2/3", 0.1486], ["C", "1a", 0, 0, 0], ["Cl", "2d", "1/3", "2/3", 0.6617]], "relaxed_in": "r²SCAN+rVV10", "starting_structure": "a measured one from the Crystallography Open Database"}, "values": {"is_altermagnet": false, "largest_spin_moment_within_a_sphere_μB": 6.96}, "ground_state": {"method": "r²SCAN+rVV10", "program": "dft", "energy_above_hull_meV_per_atom": 13, "magnetic_order": "antiferromagnetic", "kind_of_order_is_decided_in_this_method": false}, "notes_on_the_results": {"notes": ["In the calculated order, spins are opposed in 1/3 of the Gd–Gd pairs at 3.49 Å and in 2/3 at 3.75 Å. The real crystal's pattern can be another.", "It isn't an altermagnet, since a translation takes one spin's atoms to the other's, which makes the two spins' bands the same at every k-point. None of the orders that were searched is one.", "The remaining notes are on the crystal's structure and ground state.", "The magnetic order is undecided, since the lowest states are too close to rank with confidence.", "The gap depends on the order: in r²SCAN+rVV10 and on the same k-points, another state, with a net moment of 14.0 μB per formula unit, has a gap that is 0.40 eV narrower.", "At its size, the gap in r²SCAN+rVV10 is typically 20 to 40% too narrow, by our tests, and can be under half the real one."]}}